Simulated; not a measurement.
{"property": "capture of carriers at a defect's level", "host": "4H-SiC", "formula": "SiC", "space_group": "P6_3mc", "defect": "Cl on a site of C next to vanadium (V, which isn't a vacancy) on a site of Si", "symbol": "Cl_C–V_Si", "level": "(+3/+2)", "lies_on": "the quasi-cubic site of C and the quasi-cubic site of Si", "series": ["Capture at the levels of Cl_C–V_Si in 4H-SiC", "Capture at the (+3/+2) level of Cl_C in 4H-SiC, alone and with a neighbouring defect", "Capture at the (+3/+2) level of V_Si in 4H-SiC, alone and with a neighbouring defect"], "method": "Every value is calculated by DFT, and not measured, in our plane-wave PAW DFT code. Each is under its method's name: the screened hybrid HSE06; DD-r²SCAN, which is r²SCAN with a share of 1/ε∞ = 0.151 of unscreened exact exchange; the middle-range hybrid HISS; or plain r²SCAN, whose gap is too narrow. The cell has 160 sites, on r²SCAN's lattice, with a shifted 2×2×2 k-mesh and smooth cutoffs centred on 390 eV (HSE06, DD-r²SCAN, HISS and r²SCAN). Each charge's start came from a search of many sites, shapes and spins in r²SCAN and HSE06, on an earlier build. HSE06 relaxed those starts. To find two states that a downhill path joins, one charge's structure is then given the other charge and relaxed. Each method relaxed both states at those spins, and followed each along the line through the minima, with closed shells kept unpolarised. Lower electronic states were searched for at both minima's structures, and not at the other points. The points take a looser SCF tolerance than the default, which moved a test's energy by under 0.2 meV. Where the carrier leaves its orbital on the defect, the difference of the two curves is extended as a straight line. Levels have Kumagai and Oba's correction (Phys. Rev. B 89, 195205), and count from that method's own band edges. The ions beyond the cell are added, as a second vibration that a point charge displaces, to the relaxation energies, Huang–Rhys factors, light, barriers and cross-sections. Cross-sections follow Alkauskas, Yan and Van de Walle (Phys. Rev. B 90, 075202), on each method's anharmonic curves. All take HSE06's electron–phonon coupling with the bands within 26 meV of the edge, uncorrected for the cell's charge, and a point charge's Sommerfeld factor at HSE06's harmonic mean mass. That analysis is by our own code. There is no spin–orbit coupling, dispersion term, vibrational entropy or narrowing of the gap by vibrations.", "lab_check": {"result": "This kind missed most of the marks that were set before it was compared with measurements. Only its levels passed. The figures are HSE06's, mostly for Si, Ge and GaN, and no gate oxide or silicon nitride was checked.", "levels": "Passed in HSE06 and DD-r²SCAN, and missed in the other two. 55 of 57 were found, and missed by 0.13 eV on average (10% of the gap), and by up to 0.67. DD-r²SCAN's missed by 0.13, HISS's by 0.18 and r²SCAN's by 0.28. Differences within a host missed by 0.14 eV, which is 90% of their mean size, though those over 0.2 eV had the right sign in 93% of pairs. The only three in oxides (Ga₂O₃ and ZnO) were all about 0.4 eV too shallow (34 to 71% of their depth). HSE06's gaps of GaN and AlN are 8% too narrow, and the other hybrids' 5 to 16% too wide. Oxides' gaps may be further off.", "relaxation_energies": "Missed. 20 were too large by 0.17 eV on average (53% of the measured mean), as an offset and not a factor, and the other hybrids' were larger still. In GaN about 0.07 eV of that comes from how the measured ones are defined. Changes within a host were good to 28%, and those over 0.1 eV had the right sign in 96% of pairs. Ten phonon energies were 37% too low, largely as they leave out the ions beyond the cell.", "light": "Missed. All 16 energies were too low, by 0.45 eV on average (17%; DD-r²SCAN's missed by 12% and HISS's by 11%) and by up to 1.3 in ZnO, though changes over 0.2 eV within a host all had the right sign. Ten widths in GaN were within 11% on average, but their order was unreliable.", "cross_sections": "Missed badly. 30 of 44 got a value. The 16 that release under three times their relaxation energy were off by a median factor of 10, and by up to 10⁵. The other 14 were off by a median factor of about 6,000, and by up to 10¹⁰ or more, nearly all too low, as were all 7 at attractive centres.", "barriers": "Missed. The cross-sections' own had a value for only 11, which missed by 0.02 eV on average, or as much as their size. Of the 16 classical barriers on the curves, 8 were under 0.1 eV, and the rest were 0.12 to 2.3 eV. So a high barrier or a small cross-section here doesn't show that the real capture is slow."}, "known_error": "A random sample, of 69 levels of 25 defects, was repeated in HSE06 in a cell about twice as large, at one k-point. In gaps over 2 eV the levels moved by 0.3% of the gap on average, the relaxation energies by 1.5% of their mean and the barriers by 5% of theirs. In narrower gaps those were 1.3%, 7% and 27%, the last mostly in a few cases. Cross-sections typically moved under twofold, but at worst by over 10⁵ (in Ge). By the later, fuller set of those repeats, about one in nine distances between the minima, and one in seven Huang–Rhys factors, moved by 10% or more. Searching 26 crossings in all coordinates changed their barriers by about 20% of their mean, and lowered 5 by over 0.1 eV. In a small cell, VASP's HSE06 repeated 172 sums of the two relaxation energies to 0.3% of their mean in the wider gaps, and to 0.5% in the narrower. In one more it ended in another electronic state, and was 55% higher. A barrier that rests on an extended curve is rough. Searching 61 defects again, with three times the random moves, found a lower state at 7 of their 183 stable charges (4%).", "definitions": "Q is the mass-weighted distance along the straight line from the higher charge's minimum (x = 0) to the lower's (x = 1). A charge's relaxation energy is its energy at the other's structure above its own minimum. Its phonon energy is from the cell's curvature along Q about that minimum, and its Huang–Rhys factor counts the phonons in its relaxation. A barrier on the curves is the least classical energy at which the two states meet, with the carrier at its band's edge. Tunnelling or a crossing off the line can make a real activation energy far lower, and a repulsive centre's field adds to it. Marcus's is (released − λ)²/4λ, for the mean relaxation energy λ, where the two are within twofold. A capture is inverted if it releases more than the final charge's relaxation energy. Light's energies are vertical ones, between the level and that band's edge. They're given where they lie in the gap and both charges keep the carrier on the defect, and don't show that it glows. A width is at half height, for a Gaussian. It takes one vibration along the line for all those in the cell, and so is narrower than they would give wherever soft and stiff ones both take part. A cross-section is for direct capture by many phonons alone, into one final structure, and is the coefficient over √(3kT/m), with the density-of-states mass. It leaves out capture through excited or hydrogen-like states, other vibrations, Auger capture and light, so a real one can be far larger. The carrier is taken to be in its band, though many oxides trap holes by themselves. A host's atom between the sites, with an empty site beside it, has sometimes just swung aside by about 1 Å, with its bonds whole. A small v is a vacancy.", "band_gap_eV": {"HSE06": 3.14, "DD-r²SCAN": 3.5, "HISS": 3.68, "r²SCAN": 2.61}, "level_above_valence_band_eV": {"HSE06": 0.63, "DD-r²SCAN": 0.7, "HISS": 0.64, "r²SCAN": 0.41}, "distance_between_the_minima_u½Å": {"HSE06": 1.36, "DD-r²SCAN": 1.33, "HISS": 1.39, "r²SCAN": 1.28}, "longest_move_of_an_atom_Å": {"HSE06": 0.17, "DD-r²SCAN": 0.16, "HISS": 0.17, "r²SCAN": 0.16}, "part_of_each_relaxation_energy_from_ions_beyond_the_cell_eV": 0.09, "states": [{"charge": 3, "net_spin_μB": 1, "structure_in_HSE06": "One V lies 0.78 Å from a 4-fold site of Si, with 4 C at 1.88 to 2.22 Å, 1 Cl at 2.47 Å and 3 Si at 2.57 to 2.62 Å. One Cl lies on a 4-fold site of C, with 3 Si at 2.30 to 2.31 Å and 1 V at 2.47 Å. Those two atoms are 2.47 Å apart.", "relaxation_energy_eV": {"HSE06": 0.49, "DD-r²SCAN": 0.49, "HISS": 0.54, "r²SCAN": 0.44}, "phonon_energy_meV": {"HSE06": 44, "DD-r²SCAN": 45, "HISS": 45, "r²SCAN": 43}, "Huang_Rhys_factor": {"HSE06": 10.0, "DD-r²SCAN": 9.7, "HISS": 11.0, "r²SCAN": 8.9}}, {"charge": 2, "net_spin_μB": 2, "structure_in_HSE06": "One V lies 0.62 Å from a 4-fold site of Si, with 4 C at 1.98 to 2.41 Å and 1 Cl at 2.35 Å. One Cl lies on a 4-fold site of C, with 3 Si at 2.29 Å and 1 V at 2.35 Å. Those two atoms are 2.35 Å apart.", "relaxation_energy_eV": {"HSE06": 0.49, "DD-r²SCAN": 0.49, "HISS": 0.55, "r²SCAN": 0.44}, "phonon_energy_meV": {"HSE06": 43, "DD-r²SCAN": 44, "HISS": 45, "r²SCAN": 43}, "Huang_Rhys_factor": {"HSE06": 10.0, "DD-r²SCAN": 9.9, "HISS": 11.0, "r²SCAN": 8.9}}], "electron_capture": {"reaction": "Cl_C–V_Si(+3) + e⁻ → Cl_C–V_Si(+2)", "centre": "attractive", "energy_released_eV": {"HSE06": 2.51, "DD-r²SCAN": 2.8, "HISS": 3.04, "r²SCAN": 2.2}, "barrier_rests_on_an_extended_curve_in": "HSE06, DD-r²SCAN, HISS and r²SCAN", "barrier_on_the_curves_eV": {"HSE06": "over 2.5", "DD-r²SCAN": "over 2.5", "HISS": "over 2.5", "r²SCAN": "over 2.5"}, "Marcus's_barrier_eV": {"HSE06": 2.05, "DD-r²SCAN": "over 2.5", "HISS": "over 2.5", "r²SCAN": 1.75}, "emitted_light_eV": {"HSE06": 2.01, "DD-r²SCAN": 2.31, "HISS": 2.49, "r²SCAN": 1.76}, "its_width_at_0_K_eV": {"HSE06": 0.39, "DD-r²SCAN": 0.39, "HISS": 0.41, "r²SCAN": 0.37}, "absorbed_light_that_frees_the_carrier_eV": {"HSE06": 3.0, "DD-r²SCAN": 3.29, "HISS": 3.58}, "doubts_on_the_cross_section": "In HSE06 the capture releases over three times its relaxation energy, where one vibration gives far too little, and other routes usually take over. The coupling is that of one of several orbitals of nearly the same energy, so the carrier's own may differ. An attractive centre often captures much faster through its hydrogen-like states.", "direct_multiphonon_cross_section_at_300_K_cm²": {"HSE06": "under 1e-24", "DD-r²SCAN": "under 1e-24", "HISS": "under 1e-24", "r²SCAN": "under 1e-24"}, "in_HSE06": {"coupling_eV_per_u½Å": 0.025, "coupling_taken_at": "Cl_C–V_Si(+2)", "Sommerfeld_factor_at_300_K": 28.0}}, "hole_capture": {"reaction": "Cl_C–V_Si(+2) + h⁺ → Cl_C–V_Si(+3)", "centre": "repulsive", "energy_released_eV": {"HSE06": 0.63, "DD-r²SCAN": 0.7, "HISS": 0.64, "r²SCAN": 0.41}, "barrier_rests_on_an_extended_curve_in": "HSE06 and HISS", "barrier_on_the_curves_eV": {"HSE06": 0.01, "DD-r²SCAN": 0.03, "HISS": 0.01, "r²SCAN": 0.0}, "Marcus's_barrier_eV": {"HSE06": 0.01, "DD-r²SCAN": 0.02, "HISS": 0.0, "r²SCAN": 0.0}, "emitted_light_eV": {"HSE06": 0.14, "DD-r²SCAN": 0.21, "HISS": 0.1}, "absorbed_light_that_frees_the_carrier_eV": {"HSE06": 1.13, "DD-r²SCAN": 1.2, "HISS": 1.19, "r²SCAN": 0.85}, "doubts_on_the_cross_section": "The coupling along the line is very weak, as it is where symmetry forbids it, so other vibrations, or a band just past the edge, may carry the capture. A point charge overstates the repulsion of so heavy or weakly screened a carrier.", "direct_multiphonon_cross_section_at_300_K_cm²": {"HSE06": 4.7e-22, "DD-r²SCAN": 3.4e-22, "HISS": 5.2e-22, "r²SCAN": 4.9e-22}, "its_range_among_the_hybrids_in_decades": 0.2, "in_HSE06": {"coupling_eV_per_u½Å": 0.0019, "coupling_taken_at": "Cl_C–V_Si(+3)", "Sommerfeld_factor_at_300_K": 2.2e-05, "coefficient_at_300_K_cm³_per_s": 4.3e-15, "cross_section_cm²": {"150 K": 1.8e-23, "450 K": 2.1e-21}, "its_activation_energy_near_300_K_eV": 0.1}}, "agreement_between_methods": {"the_level_lies": {"in the gap's lower half": "HSE06, DD-r²SCAN, HISS and r²SCAN"}, "the_lower_barrier_on_the_curves_is": {"the hole's": "HSE06, DD-r²SCAN, HISS and r²SCAN"}, "the_electron's_capture_is": {"inverted": "HSE06, DD-r²SCAN, HISS and r²SCAN"}, "the_hole's_capture_is": {"inverted": "HSE06, DD-r²SCAN and HISS", "not inverted": "r²SCAN"}, "range_of_λ_among_the_hybrids_as_percent_of_its_mean": 10}, "atoms_in_HSE06": {"orbital_that_takes_the_carrier": "By Löwdin's projections at x = 0.5 and one k-point, which can make like atoms differ, it has 76% on V1 (mostly d) and 6% on C1 (mostly p), and 1% on the half of the atoms that is furthest from the defect.", "bonds_and_near_distances_that_change_most_Å_from_+3_to_+2": ["C4–V1 2.221 → 2.408", "V1–Cl1 2.470 → 2.351", "Si4–V1 2.567 → 2.682", "C1–V1 1.882 → 1.977", "Si4–C1 1.919 → 1.854", "Si5–V1 2.619 → 2.683"], "columns": "atom | place at x = 0, in Å from the defect's middle | move to x = 1, in Å | moments at x = 0 and 1, in μB | Bader charges likewise", "nearest_atoms": ["V1 | 0.00 -0.02 -1.24 | 0.00 0.06 0.16 | 0.90 1.67 | 1.62 1.50", "Cl1 | 0.00 0.02 1.24 | 0.00 0.01 0.04 | 0.01 0.05 | -0.86 -0.90", "C1 | 0.00 -1.90 -1.11 | 0.00 -0.04 -0.03 | -0.03 0.02 | -2.46 -2.65", "C2 | -1.66 0.99 -1.14 | -0.05 0.02 -0.01 | 0.01 0.02 | -2.54 -2.65", "C3 | 1.66 0.99 -1.14 | 0.05 0.03 -0.01 | 0.02 0.02 | -2.54 -2.66", "C4 | 0.00 0.04 -3.46 | 0.00 -0.01 -0.03 | 0.02 0.02 | -2.72 -2.78", "Si1 | 1.83 -1.02 2.16 | 0.00 0.00 0.00 | 0.00 0.01 | 2.83 2.83", "Si2 | -1.83 -1.02 2.16 | -0.01 0.00 0.00 | 0.00 0.01 | 2.83 2.83", "Si3 | 0.00 2.14 2.16 | 0.00 0.00 0.00 | 0.00 0.01 | 2.83 2.83", "Si4 | 0.00 -1.86 -3.03 | 0.00 0.02 0.03 | 0.00 0.03 | 2.83 2.86", "Si5 | -1.64 0.98 -3.01 | 0.02 -0.02 0.01 | 0.02 0.03 | 2.85 2.86"]}, "curves_in_HSE06": {"columns": "x | Q in u½Å | the cell's energy in eV above its own minimum, of Cl_C–V_Si(+3) | of Cl_C–V_Si(+2). Brackets mark a point that the curve leaves out, as one charge's electrons are changing their state there or before it, and a dash one that wasn't obtained.", "points": ["-2.29 | -3.12 | 2.506 | –", "-1.73 | -2.35 | 1.421 | (2.826)", "-1.16 | -1.58 | 0.615 | 1.811", "-0.58 | -0.79 | 0.147 | 0.992", "0.00 | 0.00 | 0.000 | 0.406", "0.25 | 0.34 | 0.026 | 0.230", "0.50 | 0.68 | 0.103 | 0.103", "0.75 | 1.02 | 0.230 | 0.026", "1.00 | 1.36 | 0.405 | 0.000", "1.58 | 2.15 | (0.891) | 0.143", "2.19 | 2.98 | – | 0.604", "2.81 | 3.82 | – | 1.404", "3.45 | 4.69 | – | 2.606"]}, "host_crystal": {"primitive_cell_Å": ["3.0779 0.0000 0.0000", "-1.5390 2.6655 0.0000", "0.0000 0.0000 10.0772"], "supercell_matrix": [[0, 4, 0], [2, -1, -1], [-5, -2, 0]], "nearest_image_Å": 12.3, "means_over_directions_in_r²SCAN": {"optical_permittivity": 6.64, "static_permittivity": 10.0, "mean_longitudinal_optical_phonon_meV": 121}, "masses_of_one_band_and_valley_in_HSE06": {"electron": {"density_of_states": 0.35, "harmonic_mean": 0.34}, "hole": {"density_of_states": 1.6, "harmonic_mean": 0.68}}}, "run_times": ["HSE06 relaxation and search for lower electronic states in our DFT code, 3 runs (160 atoms): 27 to 34 s each on one H100.", "HSE06 in our DFT code: both charges' relaxations, the points of both curves, and the searches for lower electronic states (160 atoms): 245 s on one H100.", "HSE06 relaxation of the perfect supercell, and band edges in the primitive cell, in our DFT code (160 atoms): 12 s on one H200.", "HSE06 electron–phonon couplings with the band edges in our DFT code (160 atoms): 174 s on one H100.", "DD-r²SCAN in our DFT code: both charges' relaxations, the points of both curves, and the searches for lower electronic states (160 atoms): 293 s on one H100.", "DD-r²SCAN relaxation of the perfect supercell, and band edges in the primitive cell, in our DFT code (160 atoms): 15 s on one H100.", "HISS in our DFT code: both charges' relaxations, the points of both curves, and the searches for lower electronic states (160 atoms): 334 s on one H100.", "HISS relaxation of the perfect supercell, and band edges in the primitive cell, in our DFT code (160 atoms): 33 s on one H200.", "r²SCAN in our DFT code: both charges' relaxations, the points of both curves, and the searches for lower electronic states (160 atoms): 1,510 s on 32 vCPUs (AMD EPYC 9755).", "r²SCAN relaxation of the perfect supercell, and band edges in the primitive cell, in our DFT code (160 atoms): 17 s on 32 vCPUs (AMD EPYC)."]}